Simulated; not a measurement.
{"formula": "CdIn2S4", "space_group": "Fd-3m", "property": "relaxed structure and ground state", "method": {"name": "r²SCAN0", "program": "dft", "in_general": "The crystal is relaxed with density functional theory in a plane-wave PAW code, using r²SCAN0, a hybrid of r²SCAN with a quarter of exact exchange, with spin. DFT starts from a learned potential's guess (PET-MAD or PET-OMat) where that lies near the starting structure, and from the starting structure too where the guess goes far. A few collinear magnetic orders are tried wherever a moment survives, and the relaxation keeps the starting symmetry unless such an order lowers it. All this is at 0 K, for perfectly ordered crystals, without zero-point energy, spin–orbit coupling, a Hubbard U or long-range dispersion forces. Here r²SCAN relaxes each crystal first and searches its magnetic orders. r²SCAN0 then relaxes it again on a coarser k-mesh, and its energy is corrected to the usual mesh by the change that r²SCAN shows between the two. In HSE06, where we tested it, that leaves an error of about 2 meV per atom in an insulator, and up to 20 in a metal. Where both functionals give a crystal no moments and a gap of over 0.15 eV, and r²SCAN shows that the coarser mesh displaces its structure, that is corrected in the same way.", "caveats": ["It is calculated as a normal spinel, with all the Cd on the tetrahedral sites. Real samples can be partly inverted."]}, "structure": {"origin_choice": 2, "cell": {"a": 10.858}, "sites": [["Cd", "8a", 0.125, 0.125, 0.125], ["In", "16d", 0.5, 0.5, 0.5], ["S", "32e", 0.2598, 0.2598, 0.2598]], "relaxed_in": "r²SCAN0", "starting_structure": "a measured one from the Crystallography Open Database", "before_relaxation": {"space_group": "Fd-3m", "origin_choice": 2, "cell": {"a": 10.797}, "sites": [["Cd", "8a", 0.125, 0.125, 0.125], ["In", "16d", 0.5, 0.5, 0.5], ["S", "32e", 0.261, 0.261, 0.261]]}}, "values": {"volume_Å3_per_atom": 22.86, "density_g_per_cm3": 4.88, "formation_energy_eV_per_atom": -0.881, "band_gap_eV": 3.35, "least_direct_gap_eV": 3.49, "magnetic_order": "none"}, "measured": ["Measured at an unlisted temperature: a = 10.797 Å (Hahn and Klingler, Zeitschrift für anorganische und allgemeine Chemie, 1950; COD 9012323). The relaxed volume is 1.7% larger. In the measured cell, the relaxed fractional coordinates put every atom within 0.03 Å of its measured place."], "notes_on_the_results": {"notes": ["Relaxed CdIn₂S₄: space group Fd-3m, 14 atoms in the primitive cell, 22.86 Å³ per atom, 4.88 g/cm³", "Neighbours: Cd has 4 S at 2.53 Å [CdS₄ tetrahedron]. In has 6 S at 2.61 Å [InS₆ octahedron, angles 85 to 95°]. S has 1 Cd at 2.53 Å and 3 In at 2.61 Å. The shortest In–In distance is 3.84 Å.", "Formation energy: −0.881 eV per atom, from hcp Cd (space group P6_3/mmc), tetragonal In (space group I4/mmm) and orthorhombic S₈ (space group Fddd).", "Magnetism: no moments.", "r²SCAN had relaxed the crystal to 23.24 Å³ per atom.", "Band gap (r²SCAN0): 3.35 eV, indirect, from a point near k = (0.6, 0.6, 0) to Γ. The least direct gap is 3.49 eV, at Γ. On this structure r²SCAN's gap is 1.88 eV, and its least direct gap is 2.00 eV. Here k is in the reciprocal axes of the conventional cell."]}, "run_times": {"this_calculation": ["r²SCAN single point, 4 runs (14 atoms): from 3 s (16 k-points) to 15 s (3×3×3 k-mesh, spin-polarised) on 4 vCPUs, summing to 28 s.", "r²SCAN relaxation (14 atoms, 3×3×3 k-mesh, 4 steps): 10 s on 4 vCPUs (AMD EPYC).", "r²SCAN0 relaxation (14 atoms, 16 k-points, 5 steps): 52 s on 16 vCPUs (AMD EPYC).", "r²SCAN single point with band energies, 2 runs (14 atoms, 3×3×3 k-mesh): 4 s (bands at 9 k-points) and 6 s (bands at 21 k-points) on 4 vCPUs (AMD EPYC).", "r²SCAN0 single point with band energies (14 atoms, 3×3×3 k-mesh, bands at 1 k-point): 17 s on 16 vCPUs (AMD EPYC).", "Together these used 22 vCPU-minutes."]}}